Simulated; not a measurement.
{"formula": "K2InCl5·H2O", "space_group": "Pnma", "property": "barrier to an ion's migration", "of": {"ion": "H", "charge": 1, "mechanism": "interstitial", "path": "the easiest"}, "method": {"name": "a search for hops in the learned potential PET-MAD, which gave no path to be calculated in r²SCAN", "program": "UPET 0.3.1 and ASE 3.30", "known_error": "For insulators' own interstitials we have compared only four barriers with measurements, and plain r²SCAN was 0.2 to 0.4 eV too low for F in three fluorites, and 0.06 for Ag in AgBr."}, "notes": ["Within one search, any second potential only recalculates the energies, with no atom moved, and its figures aren't given here.", "The remaining notes are on the crystal's structure and ground state.", "The gap in r²SCAN is typically 20 to 30% too narrow, by our tests."], "values": {"barrier_eV": null}, "structure": {"cell": {"a": 14.017, "b": 9.55, "c": 7.54}, "sites": [["K", "8d", 0.1522, 0.002, 0.1205], ["In", "4c", 0.3906, 0.25, 0.1911], ["O", "4c", 0.0223, 0.25, 0.4655], ["H", "8d", 0.0424, 0.1677, 0.5333], ["Cl", "4c", 0.2439, 0.25, 0.3782], ["Cl", "4c", 0.2935, 0.25, 0.9108], ["Cl", "4c", 0.4939, 0.25, 0.4662], ["Cl", "8d", 0.1033, 0.4876, 0.6945]], "relaxed_in": "r²SCAN", "starting_structure": "a measured one from the Crystallography Open Database"}, "ground_state": {"method": "r²SCAN", "program": "dft", "energy_above_hull_meV_per_atom": 0, "magnetic_order": "none"}, "notes_on_the_results": {"notes": ["No barrier is given, since in the learned potential PET-MAD the atoms round the interstitial rearrange too far for it to be followed from site to site. That rests on structures that the potential relaxed and DFT didn't."]}, "run_times": {"this_property": ["The learned potential PET-MAD, relaxations and nudged elastic bands for an interstitial's hops, unfinished (89 atoms): 7.7 min on 16 vCPUs (AMD EPYC)."]}}